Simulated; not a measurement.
{"what": "The passage of one HF molecule from the gas through graphene with a six-atom hole (one ring) whose 6 rim atoms each carry one H.", "series": ["Gases through graphene with a six-atom hole (one ring) whose 6 rim atoms each carry one H (the gas changes)", "HF through openings in graphene (the opening changes)", "HF through sheets with a six-atom hole (one ring) whose 6 rim atoms each carry one H (the sheet changes)"], "method": "Plane-wave PAW DFT in VASP 6.6.1, with Gaussian smearing of 0.05 eV, and a correction of the energy for the cell's dipole. Structures, and every value that names no other method, are from r²SCAN+rVV10 on a shifted 2×2 k-mesh, at its own lattice constant. Structures, paths and vibrations are on quicker settings (450 eV, coarser grids and softer datasets), and the values under energies are single points at 500 eV. At each minimum and top the next lower total moment was tried too. So was the next higher, if the free guest and the empty sheet have that much, if moments were opposed, or if the gap for turning a spin was under 1.2 eV. Where a low-lying state had two or more unpaired electrons on separate atoms, one start with those opposed was tried as well. The values of HSE06+D3(BJ), rev-vdW-DF2, RPBE+D3(0) are single points at those structures, from r²SCAN+rVV10's lowest spin state and any of another total within 0.4 eV, and not their own minima or saddles. D3 is added by the library dftd3, with no three-body term. Each value under energies includes the change that r²SCAN+rVV10 gave on a shifted 4×4 k-mesh. The periodic cell is neutral, with one guest, and the sheet free-standing, with no substrate or field. Spin is collinear, with no spin–orbit coupling. Energies are static, with no zero-point or thermal terms, except where they say so.", "search": "The learned potential PET-MAD-S 1.6 proposed the structures. It relaxed the gas from 36 random places and turns within the sheet, each at a fixed height and within 3.0 Å of the defect's middle, and from ten above it. From 2 of the lowest of those in which the gas and the sheet stayed whole, it pulled the gas out to both sides, which gave 2 whole ways through. r²SCAN+rVV10 followed the lowest from end to end, by our own optimiser: each image was relaxed across the path, with a spring to its proposed place, and the saddles of any highest humps were then converged with no spring. A saddle's order was tested only in the gas's own vibrations. Minima were relaxed in r²SCAN+rVV10 with every atom free and the cell fixed. No way was tried on which the gas comes out in pieces or changes atoms with the sheet, and reactions weren't searched for, so a lower route or minimum may exist.", "lab_check": "This kind missed four of its five marks against measurements, in r²SCAN+rVV10, one of them only for want of two rates. The barriers out of bilayer silica's cage for Ar, Kr and Xe are 1% under, 11% over and 22% over those that we infer from release temperatures on Ru (Zhong et al., Adv. Funct. Mater. 29, 1806583), so their rise from Ar to Xe is 57% too steep. Ten wells on graphene are 19% deeper in all than values scaled from graphite's, and neon's twice as deep. Three wells' heights are within 4%. Of twelve measured limits on rates through perfect sheets, ten are met, and for two we have no rate. We found no measured barrier for a known vacancy, boundary or hole, so those are unchecked.", "known_errors": "The search can miss a lower path or minimum. Eight random cases were searched again, harder and from another seed: seven gave the same within 2 meV, and one a top 16% higher. In cells 1.8 times as large, three cases on graphene and h-BN had tops and wells within 7%. The other functionals are at the main one's lattice constant, so part of their spread is strain. In graphene and h-BN, RPBE gains about 0.8 eV for each Å by which the sheet's bonds lengthen in all, which can be most of a low barrier, and rev-vdW-DF2 a third of that. On the chalcogenides that turns the relaxations' noise into up to 0.01 eV, or all of helium's well. ", "definitions": "Energies count from the free, relaxed gas and the empty sheet, unless they say otherwise. The path runs from above the sheet to below it. A height is that of the gas's centre of mass over the sheet's middle plane, as that lies about the opening. A well is a minimum in which the gas is whole, and none of its atoms lies within 1.2 times their covalent radii's sum of one of the sheet's. A minimum that fails that test counts as bonded, but for a noble gas's. The energy that is simply called the well's is that of the lowest before the path's first hump, or where the faces are alike, of any deeper one after its last, whose mirror image would come first. One within the opening is any between the first and last humps, and can lie outside the sheet. The contacts are the shortest, and the tightest for the atoms' covalent radii, and needn't be whole shells. An element's widening is the mean move, away from the gas and within the sheet's plane, of its atom that is nearest to the gas and any up to 0.3 Å further. A tilt is the angle of the line from its F to its H from the upward normal.", "empty_sheet": {"cell": "C66H6", "lattice_constant_A": 2.456, "faces_are_alike": true, "widest_straight_channel_radius_to_the_nuclei_A": 1.81, "buckling_A": 0.01, "cell_moment_muB": 0, "about": "It was relaxed from the lowest form that an earlier search, in our DFT code, had found from starts near the plain cut. One whose atoms have hopped to other sites could be lower.", "largest_move_as_the_opening_relaxed_A": 0.12}, "free_gas": {"bonds_A": ["F–H 0.928"], "moment_muB": 0}, "energies": {"top_over_the_free_gas_eV": {"r²SCAN+rVV10": 0.65, "HSE06+D3(BJ)": 0.82, "rev-vdW-DF2": 0.75, "RPBE+D3(0)": 0.71}, "well_over_the_free_gas_eV": {"r²SCAN+rVV10": -0.261, "HSE06+D3(BJ)": -0.171, "rev-vdW-DF2": -0.198, "RPBE+D3(0)": -0.232}, "top_over_the_well_eV": {"r²SCAN+rVV10": 0.91, "HSE06+D3(BJ)": 0.99, "rev-vdW-DF2": 0.95, "RPBE+D3(0)": 0.94}}, "agreement": {"top_over_the_free_gas": "The 4 functionals span 0.17 eV (26% of r²SCAN+rVV10's value), and agree on the sign.", "well_over_the_free_gas": "The 4 functionals span 0.090 eV (34% of r²SCAN+rVV10's value), and agree on the sign.", "note": "At the top the sheet's bonds are 0.16 Å longer in all than when it is empty. By a fit across our cases, that alone lowers RPBE+D3(0)'s value by about 0.1 eV, as the sheet isn't at its own lattice constant, so the spread here isn't that of the fully relaxed methods."}, "the_gas's_vibrations_per_cm": {"about": "Harmonic, with the sheet held still, and negative where imaginary. Those under about 100 are within the noise.", "free": [4121], "at_the_top": [241, 281, 367, 480, 3851], "along_the_path": -119}, "what_zero_point_energy_would_add_to_the_top_eV": 0.068, "rates": {"about": "Passages a second through one opening, from the gas at 1 bar, by harmonic transition-state theory with no tunnelling: the prefactor times exp(−top/kT). The prefactor has the ideal gas's free energy, and its vibrations and zero-point energy, free and at the top, with the sheet held still and soft or imaginary modes taken as at least 50 cm⁻¹. It counts one saddle, however many alike there are, and assumes that the opening is empty, so it's rough, by a factor of ten or more. A method whose rate would exceed that at which the gas arrives at the channel is left out.", "at_25_C": {"the_gas's_entropy_J_per_mol_K": 174, "log10_of_arrivals_per_s": 8.5, "log10_of_the_prefactor_per_s": 4.5, "log10_of_the_rate_per_s": {"r²SCAN+rVV10": -6.5, "HSE06+D3(BJ)": -9.4, "rev-vdW-DF2": -8.2, "RPBE+D3(0)": -7.5}, "spread_in_decades": 2.9}, "at_400_C": {"the_gas's_entropy_J_per_mol_K": 198, "log10_of_arrivals_per_s": 8.4, "log10_of_the_prefactor_per_s": 5.0, "log10_of_the_rate_per_s": {"r²SCAN+rVV10": 0.2, "HSE06+D3(BJ)": -1.1, "rev-vdW-DF2": -0.6, "RPBE+D3(0)": -0.3}, "spread_in_decades": 1.3}}, "well_before_the_top": {"height_A": 1.78, "from_the_axis_A": 0.58, "tilt_degrees": 96, "own_bonds_A": ["F–H 0.936"], "closest_contacts_A": ["H to C 2.40", "H to H 2.12", "F to H 2.53", "F to H 2.53", "F to H 2.54"], "bader_charge_e": -0.02, "largest_move_of_a_sheet_atom_A": 0.41, "cell_moment_muB": 0}, "top_of_the_path": {"height_A": -0.35, "from_the_axis_A": 0.04, "tilt_degrees": 49, "own_bonds_A": ["F–H 0.941"], "closest_contacts_A": ["F to H 1.92", "F to H 1.93", "F to H 1.95", "F to H 1.96", "H to H 1.75", "F to H 2.08"], "bader_charge_e": -0.02, "widening_A": {"H": 0.06}, "largest_move_of_a_sheet_atom_A": 1.01, "cell_moment_muB": 0, "energy_of_deforming_the_sheet_alone_eV": 0.26}, "path": {"about": "In r²SCAN+rVV10 on the quicker settings and the coarser mesh, with the smearing's entropy. Here energies count from the first image, in which the gas is already near the sheet, at about -0.07 eV from the free gas. The images include the saddles that were climbed. The others are only roughly relaxed, on springs, and can lie a few per cent over those. Of two humps that mirror each other only one was climbed.", "images_height_A": [3.52, 2.99, 2.47, 1.97, 1.51, 1.0, 0.46, -0.08, -0.35, -0.82, -1.29, -1.59, -1.94, -2.47, -2.99, -3.52], "images_eV": [0.0, -0.05, -0.13, -0.19, -0.18, -0.01, 0.35, 0.66, 0.71, 0.46, -0.04, -0.18, -0.19, -0.13, -0.05, 0.0], "images_tilt_degrees": [89, 88, 90, 92, 94, 95, 83, 63, 49, 84, 105, 95, 86, 87, 88, 87], "saddles": [{"height_A": -0.35, "eV": 0.71}]}, "structures": {"about": "Cartesian positions in Å, from r²SCAN+rVV10, of the guest and then of 24 of the sheet's atoms about its way.", "cell": [[14.737, 0.0, 0.0], [-7.368, 12.762, 0.0], [0.0, 0.0, 14.0]], "empty": ["C -1.22 3.56 0.00", "C 0.00 2.89 0.00", "C 2.47 -2.83 0.00", "C 2.50 -1.45 0.00", "C 2.50 1.45 0.00", "C 3.69 0.72 0.00", "C 1.22 3.56 0.00", "C 2.47 2.83 0.00", "C 3.69 -0.72 0.00", "C -3.69 0.72 0.00", "C -2.47 -2.83 0.00", "C -1.22 -3.56 0.00", "C -3.69 -0.72 0.00", "C -2.50 -1.45 0.00", "C -2.50 1.45 0.00", "C -2.47 2.83 0.00", "C 0.00 -2.89 0.00", "C 1.22 -3.56 0.00", "H -1.57 -0.91 0.00", "H -1.57 0.91 0.00", "H 0.00 1.81 0.00", "H 1.57 0.91 0.00", "H 1.57 -0.91 0.00", "H 0.00 -1.81 0.00"], "well_before_the_top": ["F 0.00 -0.53 1.78", "H -0.01 -1.47 1.68", "C -1.22 3.55 0.16", "C 0.00 2.89 0.21", "C 2.47 -2.83 -0.14", "C 2.51 -1.44 -0.13", "C 2.50 1.44 0.11", "C 3.69 0.72 0.02", "C 1.22 3.55 0.16", "C 2.47 2.83 0.12", "C 3.69 -0.72 -0.05", "C -3.69 0.72 0.03", "C -2.47 -2.83 -0.13", "C -1.22 -3.56 -0.16", "C -3.69 -0.72 -0.04", "C -2.51 -1.44 -0.13", "C -2.50 1.44 0.11", "C -2.47 2.83 0.12", "C 0.00 -2.90 -0.24", "C 1.22 -3.56 -0.16", "H -1.58 -0.90 -0.17", "H -1.57 0.90 0.17", "H 0.00 1.82 0.29", "H 1.57 0.90 0.17", "H 1.58 -0.90 -0.17", "H 0.00 -1.83 -0.41"], "top_of_the_path": ["F 0.00 0.08 -0.43", "H 0.01 -0.63 0.18", "C -1.22 3.56 0.38", "C 0.00 2.91 0.50", "C 2.48 -2.84 -0.36", "C 2.54 -1.45 -0.37", "C 2.52 1.44 0.24", "C 3.69 0.72 0.05", "C 1.22 3.56 0.38", "C 2.48 2.83 0.29", "C 3.70 -0.72 -0.11", "C -3.69 0.72 0.06", "C -2.48 -2.84 -0.35", "C -1.23 -3.57 -0.43", "C -3.70 -0.72 -0.10", "C -2.54 -1.45 -0.36", "C -2.52 1.44 0.25", "C -2.48 2.83 0.30", "C 0.00 -2.94 -0.64", "C 1.23 -3.57 -0.44", "H -1.66 -0.88 -0.60", "H -1.60 0.90 0.33", "H 0.00 1.85 0.66", "H 1.60 0.90 0.32", "H 1.66 -0.88 -0.62", "H 0.00 -1.92 -1.00"]}, "run_times": ["r²SCAN+rVV10 relaxations of the perfect sheet's unit in VASP, at eight lattice constants (2 atoms): 292 s on 8 vCPUs (AMD EPYC).", "r²SCAN+rVV10 relaxation in VASP, with any trials of other spin states, 6 runs (72 to 74 atoms): 565 to 1,294 s each on 16 vCPUs (AMD EPYC, Intel Xeon).", "r²SCAN+rVV10 relaxation in VASP, with any trials of other spin states (2 atoms): 159 s on 8 vCPUs (Intel Xeon).", "a search for resting places and paths, by the learned potential PET-MAD-S 1.6 (74 atoms): 590 s on 8 vCPUs (AMD EPYC).", "r²SCAN+rVV10 relaxation of one image across its path, in VASP, 16 runs (74 atoms): 324 to 1,215 s each on 16 vCPUs (AMD EPYC, Intel Xeon).", "r²SCAN+rVV10 search for a saddle in VASP, with the guest's vibrations and any trials of other spin states there (74 atoms): 1,644 s on 16 vCPUs (AMD EPYC).", "single points in VASP, with any trials of other spin states, by r²SCAN+rVV10, rev-vdW-DF2, RPBE+D3(0), 3 runs (72 to 74 atoms): 2,180 to 3,205 s each on 16 vCPUs (AMD EPYC, Intel Xeon).", "single points in VASP, with any trials of other spin states, by r²SCAN+rVV10, HSE06+D3(BJ), 3 runs (72 to 74 atoms): 1,087 to 1,756 s each on 32 vCPUs (AMD EPYC, Intel Xeon).", "single points in VASP, with any trials of other spin states, by r²SCAN+rVV10 (72 atoms): 415 s on 16 vCPUs (AMD EPYC).", "the guest's vibrations by finite differences, in r²SCAN+rVV10, in VASP (2 atoms): 469 s on 8 vCPUs (AMD EPYC).", "single points in VASP, with any trials of other spin states, by r²SCAN+rVV10, rev-vdW-DF2, RPBE+D3(0) (2 atoms): 163 s on 8 vCPUs (AMD EPYC).", "single points in VASP, with any trials of other spin states, by r²SCAN+rVV10, HSE06+D3(BJ) (2 atoms): 154 s on 8 vCPUs (AMD EPYC).", "single points in VASP, with any trials of other spin states, by r²SCAN+rVV10 (2 atoms): 62 s on 8 vCPUs (AMD EPYC)."]}